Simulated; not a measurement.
{"formula": "MgHg2Cd2Te5", "space_group": "I-4m2", "property": "Seebeck coefficient against doping and temperature", "of": {"carriers": "electrons"}, "method": {"name": "Boltzmann equation at a constant relaxation time, on HSE06's bands with spin–orbit coupling, as our own script fitted them to its levels and r²SCAN's", "program": "The DFT code and BoltzTraP2 26.3.1", "known_error": "In our tests on 16 doped crystals with gaps under 1 eV in r²SCAN, it missed 66 measured coefficients by 20 μV/K in the median, and nine in ten by under 70. Our checks add no k-points between the lines that a note describes, so a value can occasionally be off by several times what they show, above all where many bands cross near an edge, as in a supercell."}, "notes": ["Each mass is that of one parabolic band with as many electrons and the same conductivity or Seebeck coefficient. Those are of the electrons alone, and count the undoped crystal's own among them.", "The values without an axis are for grains of all orientations side by side.", "While one sign of carrier conducts, the coefficient depends on how the relaxation time changes with energy, and not on its length. The second set of values has scattering in proportion to the density of states, which in doped crystals missed measurements by more, nearly always falling short, and sometimes had the wrong sign.", "The highest power factor is sought among the dopings of 10¹⁷ to 10²¹ per cm³ that give the coefficient the carriers' own sign, and leave the Fermi level within 0.5 eV of the gap.", "Doping only moves the Fermi level in the static crystal's bands, which is crude at 10²¹ per cm³. Phonon drag and polarons are left out, and whether the crystal can be so doped or so heated isn't calculated.", "The remaining notes are on the crystal's structure and ground state.", "The ground state's two gaps alone don't show whether spin–orbit coupling has inverted the bands.", "Without spin–orbit coupling, a narrow gap in r²SCAN+rVV10 of a compound of Sb, Te, Hg or Tl can be too wide as well as too narrow.", "With spin–orbit coupling a gap in r²SCAN+rVV10 is usually too narrow, unless the bands are inverted, so it needn't be nearer the real one than the gap without."], "caution": "Some of these results are doubtful; see the notes after them.", "structure": {"cell": {"a": 4.606, "c": 32.434}, "sites": [["Mg", "2a", 0, 0, 0], ["Hg", "4e", 0, 0, 0.1997], ["Cd", "4e", 0, 0, 0.401], ["Te", "2c", 0, 0.5, 0.25], ["Te", "4f", 0, 0.5, 0.0484], ["Te", "4f", 0, 0.5, 0.6491]], "relaxed_in": "r²SCAN+rVV10", "starting_structure": "a calculated one, made by putting other elements into a structure from the Materials Project or the Crystallography Open Database and relaxing it with the learned potential PET-OMat"}, "values": {"net_doping_per_cm3": [1e+18, 1e+19, 1e+20, 1e+21], "seebeck_coefficient_microvolt_per_K": {"300 K": [-182, -59, null, null], "600 K": [-273, -113, null, null], "900 K": [-328, -158, null, null]}, "seebeck_coefficient_with_scattering_by_density_of_states_microvolt_per_K": {"300 K": [-132, -23, null, null], "600 K": [-210, -55, null, null], "900 K": [-260, -88, null, null]}, "seebeck_coefficient_by_axis_microvolt_per_K": {"a": {"300 K": [-183, -60, null, null], "600 K": [-274, -114, null, null], "900 K": [-330, -161, null, null]}, "c": {"300 K": [-182, -58, null, null], "600 K": [-272, -110, null, null], "900 K": [-325, -150, null, null]}}, "conductivity_over_relaxation_time_1e18_per_ohm_m_s": {"300 K": [0.3, 2.4, null, null], "600 K": [0.27, 2.2, null, null], "900 K": [0.23, 2.0, null, null]}, "conductivity_over_relaxation_time_by_axis_1e18_per_ohm_m_s": {"a": {"300 K": [0.32, 2.5, null, null], "600 K": [0.28, 2.3, null, null], "900 K": [0.25, 2.1, null, null]}, "c": {"300 K": [0.28, 2.2, null, null], "600 K": [0.24, 2.0, null, null], "900 K": [0.21, 1.8, null, null]}}, "undoped_seebeck_coefficient_microvolt_per_K": {"600 K": -501, "900 K": -332}, "undoped_seebeck_coefficient_with_scattering_by_density_of_states_microvolt_per_K": {"600 K": -648, "900 K": -427}, "undoped_seebeck_coefficient_by_axis_microvolt_per_K": {"a": {"600 K": -462, "900 K": -298}, "c": {"600 K": -595, "900 K": -420}}, "undoped_conductivity_over_relaxation_time_1e18_per_ohm_m_s": {"600 K": 0.0016, "900 K": 0.035}, "undoped_conductivity_over_relaxation_time_by_axis_1e18_per_ohm_m_s": {"a": {"600 K": 0.0017, "900 K": 0.038}, "c": {"600 K": 0.0014, "900 K": 0.03}}, "undoped_carriers_of_each_sign_per_cm3": {"600 K": 5100000000000000.0, "900 K": 1.3e+17}, "fermi_level_above_the_conduction_band_bottom_eV": {"300 K": [0.03, 0.17, null, null], "600 K": [-0.03, 0.15, null, null], "900 K": [-0.1, 0.12, null, null]}, "conductivity_mass_in_electron_masses": {"300 K": [0.093, 0.12, null, null], "600 K": [0.11, 0.13, null, null], "900 K": [0.12, 0.14, null, null]}, "seebeck_mass_in_electron_masses": {"300 K": [0.082, 0.093, null, null], "600 K": [0.088, 0.097, null, null], "900 K": [0.095, 0.1, null, null]}, "highest_power_factor_over_relaxation_time_1e10_W_per_m_K2_s": {"300 K": 1.1, "600 K": 2.9, "900 K": 5.1}, "doping_at_that_power_factor_per_cm3": {"300 K": 2e+18, "600 K": 7e+18, "900 K": 1e+19}, "seebeck_coefficient_at_that_power_factor_microvolt_per_K": {"300 K": -133, "600 K": -137, "900 K": -143}, "gap_of_these_bands_eV": 0.77}, "ground_state": {"method": "r²SCAN+rVV10", "program": "dft", "energy_above_hull_meV_per_atom": 4, "magnetic_order": "none"}, "notes_on_the_results": {"notes": ["The bands are r²SCAN's, corrected by a fit to HSE06's own levels at 36 k-points. Near the edges the fit misses a point that is left out of it by about 2 meV, on average.", "The bands have a gap of 0.77 eV, against a gap of 0.46 eV in r²SCAN with spin–orbit coupling.", "The sums count the calculated bands' states within 1.2 eV of the band edges, with BoltzTraP2's limit on the Fermi function's argument (fd._FD_XMAX) set to 60. For the second set, our script finds the mean squared velocity at each energy in bins of 0.005 meV, on up to eight randomly shifted k-meshes.", "BoltzTraP2 interpolated the bands from 316 k-points that symmetry leaves distinct, and misses further points near the edges by about 1 meV. The crystal's lattice planes lie up to 16.2 Å apart, so each k-point near a band edge was put on a line of 16 across the zone, at right angles to those planes. As a check, the sums were repeated with lines of half as many, and with a Fourier series that is smoother from one line to the next, each time with other random shifts. That changes the given tables of Seebeck coefficients and conductivities by 1% or less, with a coefficient's size taken as at least 86 μV/K and at most 500.", "The undoped values hang on the gap, and the coefficient above all on the assumption that electrons and holes have the same relaxation time. At 600 K they hold only for a perfect crystal, since a real one's defects can outnumber so few carriers. At 300 K so few carriers cross the gap that they aren't given.", "A null Seebeck coefficient at one doping is where the Fermi level would lie over 0.5 eV beyond the gap, which wasn't calculated."]}, "run_times": {"this_property": ["r²SCAN single point, 2 runs (10 atoms): 11 s (25 k-points) and 16 s (128 k-points) on 4 vCPUs (Intel Xeon 6975P-C).", "r²SCAN single point with band energies (10 atoms, 81 k-points, bands at 53 k-points): 14 s on 16 vCPUs (Intel Xeon).", "r²SCAN single point with band energies (10 atoms, 81 k-points, bands at 3 k-points): 18 s on 4 vCPUs (Intel Xeon 6975P-C).", "r²SCAN+SOC single point with band energies, 8 runs (10 atoms, 81 k-points): from 26 s (bands at 6 k-points) to 1.8 min (bands at 70 k-points) on 16 vCPUs, summing to 8.5 min.", "Gaussian-process model of a hybrid's correction to the bands, 3 runs: 1 s each on 4 vCPUs (AMD EPYC), summing to 3 s.", "HSE06+SOC single point with band energies, 5 runs (10 atoms, 25 k-points, bands at 6 k-points, light settings): 2.7 to 4.4 min each on 32 vCPUs, summing to 19 min.", "BoltzTraP2, band interpolation and Boltzmann transport, 3 runs (10 atoms, 14 bands): from 16 s (197 irreducible k-points) to 19 s (316 irreducible k-points) on 4 vCPUs (AMD EPYC), summing to 51 s.", "Together these used 12 vCPU-hours."]}}